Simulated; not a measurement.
{"material": "amorphous Ge₄₄Te₄₅Se₁₁", "nominal_atomic_percent": {"Ge": 44.0, "Se": 11.0, "Te": 45.0}, "how_its_cells_were_made": "A learned potential (a NEP) cooled 6 melts of about 100 atoms (starting temperature 1200 K) at 0.7 to 2.1 K/ps, under 0.3 GPa, and another, PET-MAD, annealed them. VASP, in r²SCAN+rVV10 without spin, then relaxed each glass's atoms and volume at 0 K. The melts were cooled under a load, which was chosen to bring six trial glasses near their measured densities. So fast a quench leaves more disorder than a real glass has, and the composition may really crystallise or unmix.", "cells": 6, "density": {"method": "The volume that VASP's r²SCAN+rVV10 gave after the learned potential's quench.", "known_error": "It was about 4% under the measured density in 32 chalcogenide glasses and films.", "g_per_cm3": 5.31}, "thermal_conductivity": {"method": "Calculated by the harmonic theory of Allen and Feldman, in r²SCAN+rVV10 without spin, by our plane-wave PAW DFT code. That relaxed each cell's atoms again at its volume, to 0.003 eV/Å, and found its force constants by perturbation theory, at 300 eV and Γ. They were interpolated to 4×4×4 wavevectors. The long-ranged forces of the Born charges are left out in every cell, and the levels there are smeared by 0.05 eV. A mode's diffusivity sums its couplings to the others by the heat flux, and we gave that sum's delta function a Gaussian's standard deviation of 0.33 meV, which is four spacings of the lower half of the modes. The modes have Bose–Einstein statistics, and the structure is frozen at every temperature. Anharmonicity, the long free paths of sound waves, any electrons' heat and a film's interfaces are left out.", "known_error": "It usually reads low, and it failed its check on changes. For about 35 chalcogenide glasses and films at room temperature, it gave a median of about 0.75 of the measured value, and 0.6 to 1.15 for eight in ten. Most bulk selenides read about 0.7, as did Ge₂Sb₂Te₅, the best-measured film, while one laboratory's films and two Te-rich glasses mostly read high. It followed the changes among bulk Ge–Ga–Se glasses, but among like tellurides it did worse than assuming none. Other temperatures are unchecked, and many such glasses soften or crystallise below 600 K.", "numerical_tests": "In tests on about ten chalcogenide cells, another k-point moved the value at 300 K by up to 4%, and the recommended 500 eV by about 1% at most. Leaving out the Born charges' forces lowered it by 2 to 6%. VASP's force constants, with our own sum, gave 7% more in one cell. Twice the atoms moved GeSe₂'s by −1 ± 3%.", "cautions": ["Some of these results are doubtful; see the notes after them."], "at_300_k_w_per_m_k": 0.156, "its_standard_error_over_the_cells": 0.003, "by_cell_at_300_k_w_per_m_k": {"1": 0.165, "2": 0.152, "3": 0.161, "4": 0.152, "5": 0.149, "6": 0.157}, "thermal_diffusivity_at_300_k_mm2_per_s": 0.12, "by_temperature_w_per_m_k": {"100 K": 0.145, "150 K": 0.151, "200 K": 0.154, "250 K": 0.155, "300 K": 0.156, "400 K": 0.157, "500 K": 0.157, "600 K": 0.157}, "notes_on_the_results": {"cautions": ["In cell 1, some interpolated modes away from Γ are imaginary, and are left out.", "Cell 4: Its response to a field was very uneven, or off by over 10% by the program's estimate, so it was run again without the field."]}}, "minimum_thermal_conductivity": {"method": "Cahill and Pohl's formula, for comparison, with the speeds of sound from Voigt's averages of VASP's r²SCAN+rVV10 elastic constants. For those a learned potential proposed how the ions follow a strain.", "known_error": "It reads high. For about 35 chalcogenides, the value at 300 K was a median 1.3 times the measured one, and 1.1 to 2.1 for eight in ten. Such cells' Young's moduli average about 14% under the measured ones, so the speeds are probably a little low.", "longitudinal_and_transverse_speeds_km_per_s": [2.49, 1.38], "at_300_k_w_per_m_k": 0.29, "at_high_temperature_w_per_m_k": 0.3}, "thermodynamics": {"method": "Our harmonic sums over the same r²SCAN+rVV10 modes of our DFT code, at constant volume.", "known_error": "They weren't checked against measurements. They leave out anharmonicity, expansion, the glass transition and the configurational entropy.", "heat_capacity_j_per_g_k": {"100 K": 0.196, "150 K": 0.224, "200 K": 0.236, "250 K": 0.242, "300 K": 0.246, "400 K": 0.249, "500 K": 0.251, "600 K": 0.252}, "vibrational_entropy_at_300_k_j_per_k_and_mole_of_atoms": 44.8, "zero_point_energy_mev_per_atom": 21.8}, "vibrations": {"method": "Our sums over the same harmonic r²SCAN+rVV10 modes and Allen–Feldman diffusivities of our DFT code, with the cells pooled. A participation ratio is 1 where all atoms share a mode's energy equally.", "known_error": "They weren't checked against measurements. In four cells of various glasses, VASP's wavenumbers agreed within about 5 cm⁻¹ (root mean square). So small a cell describes the lowest band poorly, and overstates a localised mode's participation ratio.", "columns": ["per cent of the modes", "their mean diffusivity in mm²/s", "per cent of the conductivity at 300 K", "their mean participation ratio at Γ"], "by_wavenumber_per_cm": {"0 to 20": [2.0, 0.619, 10.6, 0.37], "20 to 40": [9.3, 0.298, 23.9, 0.44], "40 to 60": [13.6, 0.21, 24.5, 0.48], "60 to 80": [14.5, 0.156, 19.4, 0.47], "80 to 100": [10.9, 0.104, 9.6, 0.39], "100 to 120": [6.5, 0.052, 2.9, 0.24], "120 to 140": [6.7, 0.042, 2.4, 0.22], "140 to 160": [7.4, 0.036, 2.2, 0.18], "160 to 180": [7.7, 0.032, 2.0, 0.17], "180 to 200": [5.5, 0.02, 0.9, 0.11], "200 to 220": [6.3, 0.019, 1.0, 0.1], "220 to 240": [4.9, 0.015, 0.6, 0.08], "240 to 260": [2.9, 0.008, 0.2, 0.05], "260 to 280": [1.3, 0.002, 0.0, 0.04], "280 to 300": [0.6, 0.001, 0.0, 0.03], "300 to 320": [0.1, 0.0, 0.0, 0.03]}}, "notes_on_the_results": {"remarks": ["2 of the 6 melts showed Bragg peaks at first, and ended amorphous only when cooled again, faster."]}, "run_times": ["r²SCAN+rVV10 relaxation, perturbation theory and Allen–Feldman sums in our DFT code, 6 runs (100 atoms): 939 to 1,554 s each on 16 vCPUs (AMD EPYC, Intel Xeon).", "r²SCAN+rVV10 relaxation, perturbation theory with a field and Allen–Feldman sums in our DFT code (100 atoms): 927 s on 16 vCPUs (AMD EPYC)."]}